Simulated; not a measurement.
{"formula": "Cu", "space_group": "Fm-3m", "property": "sound speeds, the Debye temperature, and rough estimates of the thermal conductivity", "method": {"name": "Christoffel's equation for sound, starting from the crystal as relaxed in optB88-vdW", "program": "VASP 6.6.1", "run_in": "optB88-vdW", "by_quantity": ["Debye temperature, longitudinal speed of sound, transverse speed of sound: optB88-vdW, from the elastic constants"], "in_general": "The elastic constants, from strained cells in the ground state's own method, give the speeds and the Debye temperature. Cahill's model gives the conductivity of a glass, and Slack's formula a rough one for the crystal, with no scattering calculated and the anharmonicity guessed from Poisson's ratio. In our test on 51 measured crystals, with r²SCAN's elastic constants, Slack's was typically off by a factor of 2.6, either way. The ground state's own program gives the stresses. Our own scripts fit the elastic constants to them, and apply the published formulas."}, "values": {"longitudinal_sound_speed_of_a_polycrystal_in_km/s": 4.79, "shear_sound_speed_of_a_polycrystal_in_km/s": 2.32, "Debye_mean_of_the_sound_speeds_in_km/s": 2.57, "highest_sound_speed_in_any_direction_in_km/s": 5.16, "lowest_sound_speed_in_any_direction_in_km/s": 1.7, "acoustic_impedance_of_a_polycrystal_in_MRayl": 42.3, "Debye_temperature_from_the_elastic_constants_in_K": 334, "least_lattice_thermal_conductivity_at_300_K_by_Cahill's_model_in_W/(m_K)": 0.9, "lattice_thermal_conductivity_at_300_K_by_Slack's_formula_in_W/(m_K)": null}, "structure": {"cell": {"a": 3.629}, "sites": [["Cu", "4a", 0, 0, 0]], "relaxed_in": "optB88-vdW", "starting_structure": "a measured one from the Crystallography Open Database"}, "notes_on_the_results": {"notes": ["Sound, from the elastic constants by VASP's optB88-vdW: in a polycrystal 4.79 km/s lengthwise and 2.32 in shear, from a bulk modulus of 140 GPa, a shear modulus of 47.5 GPa and a density of 8.84 g/cm³. Its acoustic impedance is 42.3 MRayl.", "The three waves' speeds in km/s are 4.43, 2.85 and 2.85 along a. Over all directions they range from 1.70 to 5.16.", "Debye temperature: 334 K, from a mean speed of 2.57 km/s, which is over the single crystal's directions and weights the slowest waves most.", "Cahill's model gives 0.90 W/(m K) at 300 K for the conductivity that its lattice would have as a glass, which is roughly the least that it could have.", "In optB88-vdW it is a metal, whose electrons carry and scatter heat, so Slack's estimate is left out."]}, "run_times": {"this_calculation": ["The learned potential PET-OMat, finite-difference Hessian to precondition DFT's relaxation, 2 runs (1 atom): 1 s each on 4 vCPUs (AMD EPYC).", "VASP, optB88-vdW relaxation in a fixed cell for the elastic constants, 2 runs (1 atom, 32×32×32 k-mesh, 1 step): 89 s to 1.9 min each on 16 vCPUs.", "Together these used 53 vCPU-minutes."]}}